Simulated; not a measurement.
{"material": "amorphous Sn₆₇Ga₂₇Zn₆ oxide", "family": "amorphous oxide semiconductors", "design": {"base": "Sn", "second": "Ga", "second_percent": 27, "third": "Zn", "third_percent": 6, "fourth": null, "fourth_percent": 0}, "nominal_atomic_percent": {"Ga": 9.63, "O": 64.35, "Sn": 23.89, "Zn": 2.14}, "method": "The learned potential PET-MAD-S 1.6 cooled 6 melts of about 101 atoms (starting temperature 3100 to 4000 K) at 69 to 88 K/ps, with its pressure corrected to DFT's, to 45% of their starting temperature, and then to 300 K in a few ps. r²SCAN+rVV10 then relaxed each glass's atoms and volume at 0 K. Springs kept the hot anions from pairing. So fast a quench leaves more disorder than a real glass has, and the composition may really crystallise or unmix. VASP then calculated the cells in r²SCAN+rVV10 at one k-point, without spin. A cell counts as relaxed if no force is over 0.15 eV/Å. A learned potential proposes how the ions follow a strain or a field, and directions in which it slides are pinned. That can leave one cell's modulus a fifth too high. The moduli are Voigt's averages, an upper bound. Neighbours are counted within 1.32 times the cation's usual distance to its three nearest anions, and their means are over the cations. The mean bond length averages each kind of bond's median. The formation energy is from the elements' crystals and molecules, whose runs had their own cutoff and k-meshes, with no correction. The electrons' responses are plain r²SCAN's. ε∞ is from our DFT code, by perturbation theory on a 3×3×3 mesh, with the cells as VASP had relaxed them. The ions' part of κ is VASP's, with Born charges from a finite field at one k-point. The spectrum is VASP's, of independent electrons on a 3×3×3 mesh, with the empty bands raised by HSE06's shift. Tauc's line is fitted where α is 30,000 to 200,000 per cm, and no gap is given where it ends well below the cells' lowest transitions. The index is at 633 nm, from our DFT code's ε∞, with that spectrum's dispersion.", "check_against_measurements": {"summary": "Against measurements on dense films and bulk glasses of oxides and oxynitrides, this method's mean error, and its root-mean-square error in a change, were: density 1% low and 5% (45 cases); Young's modulus 18% low and 21% (29 cases); index 1% high and 3% (34 cases); dielectric constant κ 3% low and 37% (76 cases); Tauc gap 13% low and 23% (31 cases, and 1 with no value). Over amorphous materials of all sorts, they were 1% high and 2% for 50 bond lengths, and 1% high and 13% for 53 coordination numbers. No formation energy or thermal conductivity was compared. Those cases had ε∞ from VASP's finite field at one k-point, so the index and κ with our DFT code's ε∞ haven't been compared with measurements.", "properties": {"density": {"bar": "met", "least_change_taken_as_resolved": "12%"}, "Young's modulus": {"bar": "missed, with an error in a change of 21% (23% among films), against a bar of 11% and 64% for predicting no change", "least_change_taken_as_resolved": "26%"}, "refractive index": {"bar": "missed, with an error in a change of 4.1% among films, against a bar of 3.5% and 19% for predicting no change", "least_change_taken_as_resolved": "7%"}, "dielectric constant κ": {"bar": "missed, with an error in a change of 37% (45% among films), against a bar of 15% and 90% for predicting no change", "least_change_taken_as_resolved": "57%"}, "mean bond length": {"bar": "missed, with an error in a change of 2.7% among films, against a bar of 2% and 22% for predicting no change", "least_change_taken_as_resolved": "4%"}, "mean coordination number": {"bar": "missed, with an error in a change of 13% (15% among films), against a bar of 10% and 69% for predicting no change", "least_change_taken_as_resolved": "17%"}}}, "density_g_per_cm3": {"mean": 6.278, "standard_error": 0.049, "cells": 6}, "youngs_modulus_gpa": {"mean": 129.521, "standard_error": 5.845, "cells": 6}, "refractive_index": {"mean": 2.105, "standard_error": 0.004, "cells": 4}, "static_dielectric_constant": {"mean": 13.945, "standard_error": 0.547, "cells": 4}, "tauc_gap_ev": {"mean": 2.348, "standard_error": 0.033, "cells": 4}, "mean_coordination": {"mean": 5.546, "standard_error": 0.048, "cells": 6}, "mean_bond_length_angstrom": {"mean": 2.029, "standard_error": 0.004, "cells": 6}, "formation_energy_ev_per_atom": {"mean": -1.795, "standard_error": 0.007, "cells": 6}, "reuss_lower_bound_on_youngs_modulus_gpa": 117.03, "neighbours": {"Ga": {"O": {"number": 4.914, "median_distance_angstrom": 1.916}}, "O": {"Ga": {"number": 0.731, "median_distance_angstrom": 1.916}, "Sn": {"number": 2.19, "median_distance_angstrom": 2.067}, "Zn": {"number": 0.151, "median_distance_angstrom": 2.015}}, "Sn": {"O": {"number": 5.89, "median_distance_angstrom": 2.067}}, "Zn": {"O": {"number": 4.538, "median_distance_angstrom": 2.015}}}, "spectrum": {"note": "Near and below the gap it includes the defect states that so fast a quench leaves.", "photon_energy_ev": [1.3, 1.8, 2.3, 2.8, 3.3, 3.8, 4.3, 4.8, 5.3], "epsilon_2": [0.0, 0.0, 0.014, 0.113, 0.31, 0.692, 0.964, 1.22, 1.402]}, "notes_on_the_results": {"remarks": ["HSE06's highest filled and lowest empty levels at Γ, which may be a defect's, lie 2.29, 1.92, 2.40, 2.50 eV apart in the cells. It puts the six levels on each side of the gap 1.15 eV further apart, on average, than r²SCAN does.", "Tauc's line is fitted to the cells' mean r²SCAN spectrum of independent electrons, raised by that much, where α is 30,000 to 200,000 cm⁻¹. α first reaches 10,000 cm⁻¹ at 2.90 eV and 100,000 cm⁻¹ at 4.40 eV.", "The cells' own indices are 2.102, 2.116, 2.098, 2.103, and those cells' mean density is 6.340 g/cm³."]}, "run_times": ["r²SCAN response to a field in our DFT code, 4 runs (101 to 104 atoms): 27 to 34 s each on one H100."]}